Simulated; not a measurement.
{"formula": "ZrTa2", "space_group": "P6_3/mmc", "property": "plasma frequency and Fermi velocity", "method": {"name": "r²SCAN", "program": "The DFT code and BoltzTraP2 26.3.1", "known_error": "In our tests on 28 metals, its plasma frequencies missed the measured ones by 13% in the median and were mostly too high, most of all in the magnets Fe and FeSn, at 1.7 and 2.6 times the measured."}, "notes": ["BoltzTraP2 interpolated the bands from 1188 irreducible k-points. The sums over the Fermi surface are at 300 K, without spin–orbit coupling. The plasma frequency is Drude's, unscreened. All electrons are taken to have one mean free path λ, which isn't calculated. Correlations that make electrons heavier are left out."], "structure": {"cell": {"a": 5.573, "c": 8.943}, "sites": [["Zr", "4f", "1/3", "2/3", 0.0634], ["Ta", "2a", 0, 0, 0], ["Ta", "6h", 0.8296, 0.6592, 0.25]], "relaxed_in": "r²SCAN", "starting_structure": "a calculated one from the Open Quantum Materials Database"}, "values": {"plasma_frequency_eV": 3.25, "rms_fermi_velocity_1e5_m_per_s": 2.28, "resistivity_times_mean_free_path_1e-16_ohm_m2": 11.7, "lowest_plasma_frequency_eV": 2.99, "highest_plasma_frequency_eV": 3.37, "resistivity_times_mean_free_path_along_best_axis_1e-16_ohm_m2": 10.8, "resistivity_times_mean_free_path_along_worst_axis_1e-16_ohm_m2": 14.1}, "ground_state": {"method": "r²SCAN", "program": "dft", "energy_above_hull_meV_per_atom": 62, "magnetic_order": "none"}, "notes_on_the_results": {"notes": ["The plasma frequency is 3.37 eV in the ab plane and 2.99 along c, with a root mean square of 3.25. On their own k-mesh, these sums have 1.55 states per eV and atom at the Fermi level.", "The resistivity times λ is 10.8 × 10⁻¹⁶ Ω m² in the ab plane and 14.1 along c, with a harmonic mean of 11.7."]}, "run_times": {"this_property": ["r²SCAN single point with band energies (12 atoms, 245 k-points, bands at 48 k-points): 25 s on 4 vCPUs (AMD EPYC).", "r²SCAN single point with band energies, 8 runs (12 atoms, 245 k-points): from 10 s (bands at 95 k-points) to 44 s (bands at 1,188 k-points) on 16 vCPUs (AMD EPYC), summing to 3.1 min.", "BoltzTraP2, band interpolation and Boltzmann transport, 5 runs (12 atoms, 13 bands): from 4 s (48 irreducible k-points) to 16 s (1,188 irreducible k-points) on 4 vCPUs, summing to 33 s.", "Together these used 53 vCPU-minutes."]}}